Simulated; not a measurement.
{"formula": "CrIr5", "space_group": "Cmmm", "property": "magnetocrystalline anisotropy and orbital moments", "method": {"name": "r²SCAN with spin–orbit coupling, in the projected form, by second variation, summed by tetrahedra", "program": "dft", "known_error": "On 20 ferromagnetic metals in our tests, given their measured structures and orders, it had the measured easy direction for 16 and the anisotropy constant within a factor of two for 10, but another order can reverse its sign. r²SCAN has no unique form for spins that can tilt. On 60 random magnets with small cells, in the DFT code but with smearing, older PAW data and coarser k-meshes, the spin–orbit part in its multicollinear form, which we trust less, differed from the projected form's by a median of 21%, and had the other sign for 6. In the projected form, second variation came within 10% of self-consistent runs for 56 of the 58 of those that had both."}, "notes": ["With so heavy an element, second variation can be a third off a self-consistent result.", "The anisotropy is for 0 K, and includes the dipolar energy. We haven't tested the orbital moments against measurements.", "An element's sites are numbered as they come in the structure.", "The remaining notes are on the crystal's structure and ground state.", "r²SCAN puts the magnetic metals Cr, Fe and Co too low in energy beside many of their compounds, so one that has been made can seem unstable, most of all where that element is among its competing phases.", "r²SCAN can give a metal moments that are too large, or that the real one lacks, and can choose the wrong order."], "values": {"anisotropy_constant_MJ_per_m3": 5.18, "anisotropy_energy_meV_per_magnetic_atom": 2.7, "easy_axis": "b", "hard_axis": "a", "direction_is_clear_of_the_k_point_error": true, "spin_magnetisation_T": 0.16, "orbital_moments_μB": {"spins along b": {"Cr": 0.078, "Ir1": 0.073, "Ir2": 0.052, "Ir3": 0.053}, "spins along c": {"Cr": 0.073, "Ir1": 0.052, "Ir2": 0.052, "Ir3": 0.052}}}, "structure": {"cell": {"a": 3.816, "b": 11.463, "c": 3.821}, "sites": [["Cr", "2a", 0, 0, 0], ["Ir", "2c", 0.5, 0, 0.5], ["Ir", "4i", 0, 0.3367, 0], ["Ir", "4j", 0, 0.1656, 0.5]], "relaxed_in": "r²SCAN", "starting_structure": "a calculated one from the Alexandria database"}, "ground_state": {"method": "r²SCAN", "program": "dft", "energy_above_hull_meV_per_atom": 22, "magnetic_order": "ferromagnetic"}, "notes_on_the_results": {"notes": ["Spin–orbit coupling is added to the collinear state by second variation. In r²SCAN the spin moments within atomic spheres are Cr 2.27, Ir1 −0.17, Ir2 −0.25, Ir3 −0.25 μB.", "The easiest direction is b. Spins along c cost 2.70 meV per magnetic atom more, and along a, the hardest, 3.08. The barrier between the first two is K = 5.18 MJ/m³, to within about 0.12 from the k-points and how they are summed.", "In meV per magnetic atom, the energy along c less that along b is made of +2.63 from spin–orbit coupling in second variation with smearing, +0.09 from removing the smearing and −0.02 from the dipolar fields between the atoms (without a sample's shape). Half the change in each element's spin–orbit energy is Cr −0.12, Ir +2.82. That splits what two elements cause together equally between them, and would add up to the first part if second order were exact.", "Orbital moments are means over a site's atoms, projected on orthogonalised (Löwdin) atomic orbitals, in second variation, and positive where parallel to the atom's spin.", "The anisotropy field 2|K|/M would be 81.9 T and the hardness 16.06, but no field, magnetic hardness or energy product is given as a value where μ₀M is under 0.2 T.", "The dipolar part is summed over the spin density of the run without spin–orbit coupling. It leaves out each atom's field on itself, taking an atom to be all the points that lie nearest to it.", "In its projected form, r²SCAN sees the spin density only along the direction that is being tested, so a tilt of the spins away from that direction has no exchange field.", "The finest k-mesh has 15,552 points. The directions' energies are summed on it by tetrahedra, which have no smearing but converge more slowly with the k-mesh. The density, the spin and orbital moments and the elements' shares have a Gaussian smearing of 0.1 eV. The PAW data and the cutoff, of 627 eV, are the defaults of the DFT code."]}, "run_times": {"this_property": ["r²SCAN single point (6 atoms, 576 k-points, spin-polarised): 45 s on 4 vCPUs (Intel Xeon).", "NumPy and SciPy, dipolar sum over the spin density: 4 s on 4 vCPUs (Intel Xeon).", "r²SCAN single point with force-theorem magnetic anisotropy, continued from the converged state, 2 runs (6 atoms, 576 k-points, spin-polarised): 5.6 min (4,608-point k-mesh for the non-self-consistent bands) and 12 min (15,552-point k-mesh for the non-self-consistent bands) on 4 vCPUs (Intel Xeon).", "Together these used 73 vCPU-minutes."]}}